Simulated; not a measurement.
{"formula": "Cs2Co2PdSe4", "space_group": "Fmmm", "property": "band gap", "method": {"name": "HSE06, without phonons or spin–orbit coupling", "program": "dft", "known_error": "In our tests on 44 magnetic insulators of 3d metals, HSE06 missed the measured gap, mostly an edge of absorption, by 0.7 eV on average, and was usually too wide."}, "notes": ["HSE06's band edges were sought on its k-mesh, at points where the ground state's bands lie at or near their edges, and where its own levels pointed to a narrower gap. So a place that symmetry doesn't fix is usually taken from those bands, and is only rough.", "HSE06 can open a false gap in a magnetic chalcogenide, pnictide or intermetallic compound of V, Cr, Fe, Co or Ni that is really a metal, or make a real gap far too wide: in one of our tests three times the measured one.", "Coordinates of k are in the reciprocal axes of the conventional cell.", "The remaining notes are on the crystal's structure and ground state.", "r²SCAN's large moments can open a gap in a chalcogenide or pnictide of Fe, Co or Ni that is really a metal, as FeSe is, though a real gap may also be over twice as wide.", "r²SCAN+rVV10 can choose the wrong magnetic order, or give one to a crystal that really has none."], "caution": "The crystal's structure or ground state is in some doubt; see the notes after the results.", "values": {"band_gap_eV": 1.85, "gap_type": "indirect", "valence_top_at": "zone-boundary point k = (0, 1, 1)", "conduction_bottom_at": "near k = (0.39, 0.45, 1)", "least_direct_gap_eV": 1.97, "least_direct_gap_at": "zone-boundary point k = (0, 1, 1)"}, "structure": {"cell": {"a": 6.191, "b": 10.795, "c": 14.457}, "sites": [["Cs", "8i", 0, 0, 0.3386], ["Co", "8e", 0.25, 0.25, 0], ["Pd", "4a", 0, 0, 0], ["Se", "16m", 0, 0.1755, 0.1097]], "relaxed_in": "r²SCAN+rVV10", "starting_structure": "a calculated one, made by putting other elements into a structure from the Materials Project or the Crystallography Open Database and relaxing it with the learned potential PET-OMat"}, "ground_state": {"method": "r²SCAN+rVV10", "program": "dft", "energy_above_hull_meV_per_atom": 59, "band_gap_eV": 0.79, "magnetic_order": "antiferromagnetic"}, "notes_on_the_results": {"notes": ["The remaining notes are on the crystal's structure and ground state.", "Against the structure on which the magnetic orders were first compared, the lowest one's relaxation strains the crystal by up to 1.8%."]}, "run_times": {"this_property": ["HSE06 single point with band energies (9 atoms, 45 k-points, bands at 6 k-points, spin-polarised): 2.9 min on 16 vCPUs (Intel Xeon)."]}}